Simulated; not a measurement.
{"material": "KTaO₃/LaScO₃ on LaScO₃(001)", "family": "junctions of perovskite oxides", "design": {"substrate": "LaScO3", "face": "001", "first": "KTaO3", "second": "LaScO3"}, "junction": "KTaO₃/LaScO₃ on LaScO₃(001)", "structure": "perovskite", "substrate": "LaScO₃", "face": "(001)", "method": {"program": "dft", "version": "0.2.0 for most permittivities and relaxations of superlattices", "settings": "PAW at 520 eV. Each layer is relaxed in r²SCAN as a strained bulk crystal. Its band edges are those of a dielectric-dependent hybrid, which is PBE0 with its share of exact exchange set once to the inverse of the layer's electronic permittivity in r²SCAN. r²SCAN adds the shifts from a finer k-mesh and from spin–orbit coupling. The potentials at the atoms of an r²SCAN superlattice line up the two layers, whose middles are held while the interfaces relax, and the barriers are the mean of its two interfaces'."}, "check_against_measurements": {"summary": "The barrier for holes was compared with five measured junctions (Schafranek et al., 2011; Treske et al., 2015; Baniecki et al., 2017; Kim et al., 2019; Hoffmann et al., 2026), which are too few for a verdict. Two of the five are photoemission values that their authors think 0.3 and 0.4 eV too small, and two more junctions were left out since laboratories disagree. Its mean error was 0.58 eV in a value, more than the measured values' mean size of 0.34 eV, and 0.43 eV in a change between two junctions, which beats predicting no change (0.73 eV) only through one of the five. Two barriers calculated as 1.1 eV were measured as 0.16 and 0.30 eV, and one calculated as −0.54 eV as 0.15 eV. HSE06, which hadn't been chosen beforehand, did better on the same five, with 0.37 eV in a value and 0.16 eV in a change. The barrier for electrons did worse than predicting no change, with a mean error of 1.2 eV on six junctions, whose values were derived from valence offsets and gaps, or from tunnelling fits that their authors call underestimates (Kim et al., 2017 and 2019; Cho et al., 2021). Alloys and the gaps are unchecked.", "properties": {"barrier for holes": {"bar": "missed, with too few cases, an error in a change of 0.43 eV, against a bar of 0.35 and 0.73 for predicting no change, and an error in a value of 0.58 eV, against a bar of 0.17", "least_change_taken_as_resolved": "0.75 eV"}}, "failed": {"barrier for electrons": "an error in a change of 0.83 eV, against a bar of 0.13 and 0.27 for predicting no change"}}, "warnings": "An alloy is one small ordered cell, the interfaces are undoped, and the atoms don't vibrate. Whether a layer could be grown, or would relax its strain, separate or take another structure, is untested. Each bulk layer keeps a centre of inversion, so a ferroelectric is calculated unpolarised. The superlattice's free planes can polarise. In five junctions with a titanate, barring their moves in the plane changed the r²SCAN line-up by up to 0.05 eV. Relaxed in the DFT code's r²SCAN, eleven alloys' lattice constants lay from 0.1% below to 0.8% above the interpolated ones, so an alloy's strains can be out by that much. Two B cations in equal amounts are in rock-salt order, whose gap may be far from a random alloy's. The layers share an AO plane at one interface and a BO₂ plane at the other, and the barriers are the mean of the two. Those planes leave no charge even where the cations' valences differ, so any electron gas is left out.", "definitions": "The barrier for electrons is the second layer's conduction edge less the first's, and that for holes is the first's valence edge less the second's. Of the four methods, the last is the result, and the only one that the check against measurements speaks of. The substrate only sets the lattice in the plane. Strain is positive under tension, against a lattice that in an alloy is interpolated linearly between calculated ones.", "barriers_from_the_first_layer_into_the_second_eV": {"r²SCAN": {"electrons": 1.939, "holes": -0.013}, "HSE06": {"electrons": 2.324, "holes": -0.004}, "dielectric-dependent hybrid": {"electrons": 2.313, "holes": 0.077}, "that hybrid with spin–orbit coupling": {"electrons": 2.461, "holes": 0.062}}, "calculated_alignment": "between straddling and staggered, as one barrier is under 0.1 eV", "layers": [{"material": "KTaO₃", "is_an_ordered_model_of_an_alloy": false, "strains_along_the_cell_vectors_in_the_plane_percent": [1.59, 1.59], "principal_strains_in_the_plane_percent": [1.59, 1.59], "strain_along_the_growth_percent": -0.55, "mean_bonds_A": {"Ta–O": 2.013}, "mean_B_O_B_angles_degrees": {"in the plane": 180.0, "across the plane": 180.0}, "electronic_permittivity_r2scan": 4.96, "share_of_exact_exchange": 0.202, "orbitals_of_the_edges_r2scan": {"valence": {"O 2p": 1.0}, "conduction": {"Ta 5d": 1.0}}, "gap_eV": {"r²SCAN": 2.511, "HSE06": 3.455, "dielectric-dependent hybrid": 3.782, "that hybrid with spin–orbit coupling": 3.646}, "structure_before_relaxing_A": {"symbols": ["O", "O", "O", "O", "O", "O", "O", "O", "O", "O", "O", "O", "Ta", "Ta", "Ta", "Ta", "K", "K", "K", "K"], "cell": [[5.733, 0.0, 0.0], [0.0, 5.733, 0.0], [0.0, 0.0, 7.904597]], "positions": [[1.289925, 1.576575, -0.197625], [4.156425, 1.289925, 0.197625], [1.576575, 4.443075, -0.197625], [4.443075, 4.156425, 0.197625], [0.286635, 0.0, 1.976149], [2.579865, 2.8665, 1.976149], [1.289925, 1.576575, 4.149924], [4.156425, 1.289925, 3.754674], [1.576575, 4.443075, 4.149924], [4.443075, 4.156425, 3.754674], [-0.286635, 0.0, 5.928448], [3.153135, 2.8665, 5.928448], [0.0, 0.0, 0.0], [2.8665, 2.8665, 0.0], [0.0, 0.0, 3.952299], [2.8665, 2.8665, 3.952299], [2.8665, 0.0, 1.976149], [0.0, 2.8665, 1.976149], [2.8665, 0.0, 5.928448], [0.0, 2.8665, 5.928448]]}, "structure_after_relaxing_A": {"symbols": ["O", "O", "O", "O", "O", "O", "O", "O", "O", "O", "O", "O", "Ta", "Ta", "Ta", "Ta", "K", "K", "K", "K"], "cell": [[5.733, 0.0, 0.0], [0.0, 5.733, 0.0], [0.0, 0.0, 7.936431]], "positions": [[1.433257, 1.433214, 7.93622], [4.299757, 1.433286, 0.000211], [1.433243, 4.299714, 7.93622], [4.299743, 4.299786, 0.000211], [0.000324, -3.8e-05, 1.984108], [2.866176, 2.866462, 1.984108], [1.433257, 1.433214, 3.968426], [4.299757, 1.433286, 3.968004], [1.433243, 4.299714, 3.968426], [4.299743, 4.299786, 3.968004], [5.732676, 3.8e-05, 5.952323], [2.866824, 2.866538, 5.952323], [0.0, 0.0, 0.0], [2.8665, 2.8665, 0.0], [0.0, -0.0, 3.968215], [2.8665, 2.8665, 3.968215], [2.866512, -0.000129, 1.984108], [-1.2e-05, 2.866371, 1.984108], [2.866488, 0.000129, 5.952323], [1.2e-05, 2.866629, 5.952323]]}}, {"material": "LaScO₃", "is_an_ordered_model_of_an_alloy": false, "strains_along_the_cell_vectors_in_the_plane_percent": [0.0, 0.0], "principal_strains_in_the_plane_percent": [0.0, 0.0], "strain_along_the_growth_percent": -0.12, "mean_bonds_A": {"Sc–O": 2.104}, "mean_B_O_B_angles_degrees": {"in the plane": 149.3, "across the plane": 147.5}, "electronic_permittivity_r2scan": 4.64, "share_of_exact_exchange": 0.216, "orbitals_of_the_edges_r2scan": {"valence": {"O 2p": 0.96, "La 5p": 0.011, "La 5d": 0.019, "La 4f": 0.006}, "conduction": {"O 2p": 0.022, "Sc 3d": 0.63, "La 5d": 0.099, "La 4f": 0.249}}, "gap_eV": {"r²SCAN": 4.437, "HSE06": 5.776, "dielectric-dependent hybrid": 6.172, "that hybrid with spin–orbit coupling": 6.168}, "structure_before_relaxing_A": {"symbols": ["O", "O", "O", "O", "O", "O", "O", "O", "O", "O", "O", "O", "Sc", "Sc", "Sc", "Sc", "La", "La", "La", "La"], "cell": [[5.733, 0.0, 0.0], [0.0, 5.733, 0.0], [0.0, 0.0, 8.107]], "positions": [[1.289925, 1.576575, -0.202692], [4.156425, 1.289925, 0.202692], [1.576575, 4.443075, -0.202692], [4.443075, 4.156425, 0.202692], [0.286626, 0.0, 2.02675], [2.579874, 2.8665, 2.02675], [1.289925, 1.576575, 4.256192], [4.156425, 1.289925, 3.850808], [1.576575, 4.443075, 4.256192], [4.443075, 4.156425, 3.850808], [-0.286626, 0.0, 6.08025], [3.153126, 2.8665, 6.08025], [0.0, 0.0, 0.0], [2.8665, 2.8665, 0.0], [0.0, 0.0, 4.0535], [2.8665, 2.8665, 4.0535], [2.8665, 0.0, 2.02675], [0.0, 2.8665, 2.02675], [2.8665, 0.0, 6.08025], [0.0, 2.8665, 6.08025]]}, "structure_after_relaxing_A": {"symbols": ["O", "O", "O", "O", "O", "O", "O", "O", "O", "O", "O", "O", "Sc", "Sc", "Sc", "Sc", "La", "La", "La", "La"], "cell": [[5.733, 0.0, 0.0], [0.0, 5.733, 0.0], [0.0, 0.0, 8.097501]], "positions": [[1.182107, 1.69116, 7.6738], [4.048607, 1.17534, 0.423701], [1.684393, 4.55766, 7.6738], [4.550893, 4.04184, 0.423701], [0.56364, 0.175148, 2.024375], [2.30286, 3.041648, 2.024375], [1.182107, 1.69116, 4.472452], [4.048607, 1.17534, 3.625049], [1.684393, 4.55766, 4.472452], [4.550893, 4.04184, 3.625049], [5.16936, -0.175148, 6.073126], [3.43014, 2.691352, 6.073126], [0.0, 0.0, -0.0], [2.8665, 2.8665, -0.0], [0.0, 0.0, 4.048751], [2.8665, 2.8665, 4.048751], [2.921745, -0.229547, 2.024375], [-0.055245, 2.636953, 2.024375], [2.811255, 0.229547, 6.073126], [0.055245, 3.096047, 6.073126]]}}], "superlattice": {"thicknesses_A": {"KTaO₃": 21.8, "LaScO₃": 26.3}, "atoms_held": [1, 3, 6, 8, 11, 14, 17, 20, 23, 26, 29, 31, 34, 36, 39, 42, 45, 48, 51, 53, 56, 59, 63, 66, 70, 73, 76, 79, 82, 85, 89, 92, 95, 98, 102, 105, 108, 111, 115, 118], "structure_before_relaxing_A": {"symbols": ["O", "O", "O", "O", "O", "O", "O", "O", "O", "O", "O", "O", "O", "O", "O", "O", "O", "O", "O", "O", "O", "O", "O", "O", "O", "O", "O", "O", "O", "O", "O", "O", "O", "Ta", "Ta", "Ta", "Ta", "Ta", "Ta", "Ta", "Ta", "Ta", "Ta", "Ta", "K", "K", "K", "K", "K", "K", "K", "K", "K", "K", "K", "O", "O", "O", "O", "O", "O", "O", "O", "O", "O", "O", "O", "O", "O", "O", "O", "O", "O", "O", "O", "O", "O", "O", "O", "O", "O", "O", "O", "O", "O", "O", "O", "O", "O", "O", "O", "O", "O", "O", "Sc", "Sc", "Sc", "Sc", "Sc", "Sc", "Sc", "Sc", "Sc", "Sc", "Sc", "Sc", "Sc", "La", "La", "La", "La", "La", "La", "La", "La", "La", "La", "La", "La", "La"], "cell": [[5.733, 0.0, 0.0], [0.0, 5.733, 0.0], [0.0, 0.0, 48.142064]], "positions": [[1.433257, 1.433214, 48.141853], [1.433257, 1.433214, 7.93622], [1.433257, 1.433214, 15.872651], [4.299757, 1.433286, 7.936642], [4.299757, 1.433286, 15.873073], [1.433243, 4.299714, 48.141853], [1.433243, 4.299714, 7.93622], [1.433243, 4.299714, 15.872651], [4.299743, 4.299786, 7.936642], [4.299743, 4.299786, 15.873073], [0.000324, 5.732962, 1.984108], [0.000324, 5.732962, 9.920539], [0.000324, 5.732962, 17.85697], [2.866176, 2.866462, 1.984108], [2.866176, 2.866462, 9.920539], [2.866176, 2.866462, 17.85697], [1.433257, 1.433214, 3.968426], [1.433257, 1.433214, 11.904857], [1.433257, 1.433214, 19.841288], [4.299757, 1.433286, 3.968004], [4.299757, 1.433286, 11.904435], [4.299757, 1.433286, 19.840866], [1.433243, 4.299714, 3.968426], [1.433243, 4.299714, 11.904857], [1.433243, 4.299714, 19.841288], [4.299743, 4.299786, 3.968004], [4.299743, 4.299786, 11.904435], [4.299743, 4.299786, 19.840866], [5.732676, 3.8e-05, 5.952323], [5.732676, 3.8e-05, 13.888754], [2.866824, 2.866538, 5.952323], [2.866824, 2.866538, 13.888754], [2.866824, 2.866538, 21.825185], [-0.0, -0.0, 0.0], [-0.0, -0.0, 7.936431], [-0.0, -0.0, 15.872862], [2.8665, 2.8665, 7.936431], [2.8665, 2.8665, 15.872862], [-0.0, -0.0, 3.968215], [-0.0, -0.0, 11.904646], [-0.0, -0.0, 19.841077], [2.8665, 2.8665, 3.968215], [2.8665, 2.8665, 11.904646], [2.8665, 2.8665, 19.841077], [2.866512, 5.732871, 1.984108], [2.866512, 5.732871, 9.920539], [2.866512, 5.732871, 17.85697], [5.732988, 2.866371, 1.984108], [5.732988, 2.866371, 9.920539], [5.732988, 2.866371, 17.85697], [2.866488, 0.000129, 5.952323], [2.866488, 0.000129, 13.888754], [1.2e-05, 2.866629, 5.952323], [1.2e-05, 2.866629, 13.888754], [1.2e-05, 2.866629, 21.825185], [1.182107, 1.69116, 23.425859], [1.182107, 1.69116, 31.52336], [1.182107, 1.69116, 39.620861], [4.048607, 1.17534, 24.273261], [4.048607, 1.17534, 32.370762], [4.048607, 1.17534, 40.468263], [4.048607, 1.17534, 0.423701], [1.684393, 4.55766, 23.425859], [1.684393, 4.55766, 31.52336], [1.684393, 4.55766, 39.620861], [4.550893, 4.04184, 24.273261], [4.550893, 4.04184, 32.370762], [4.550893, 4.04184, 40.468263], [4.550893, 4.04184, 0.423701], [0.56364, 0.175148, 25.873935], [0.56364, 0.175148, 33.971436], [0.56364, 0.175148, 42.068937], [2.30286, 3.041648, 25.873935], [2.30286, 3.041648, 33.971436], [2.30286, 3.041648, 42.068937], [1.182107, 1.69116, 28.322012], [1.182107, 1.69116, 36.419513], [1.182107, 1.69116, 44.517014], [4.048607, 1.17534, 27.474609], [4.048607, 1.17534, 35.57211], [4.048607, 1.17534, 43.669611], [1.684393, 4.55766, 28.322012], [1.684393, 4.55766, 36.419513], [1.684393, 4.55766, 44.517014], [4.550893, 4.04184, 27.474609], [4.550893, 4.04184, 35.57211], [4.550893, 4.04184, 43.669611], [5.16936, 5.557852, 21.825185], [5.16936, 5.557852, 29.922686], [5.16936, 5.557852, 38.020187], [5.16936, 5.557852, 46.117688], [3.43014, 2.691352, 29.922686], [3.43014, 2.691352, 38.020187], [3.43014, 2.691352, 46.117688], [-0.0, -0.0, 23.84956], [-0.0, -0.0, 31.947061], [-0.0, -0.0, 40.044562], [2.8665, 2.8665, 23.84956], [2.8665, 2.8665, 31.947061], [2.8665, 2.8665, 40.044562], [2.8665, 2.8665, -0.0], [-0.0, -0.0, 27.898311], [-0.0, -0.0, 35.995812], [-0.0, -0.0, 44.093313], [2.8665, 2.8665, 27.898311], [2.8665, 2.8665, 35.995812], [2.8665, 2.8665, 44.093313], [2.921745, 5.503453, 25.873935], [2.921745, 5.503453, 33.971436], [2.921745, 5.503453, 42.068937], [5.677755, 2.636953, 25.873935], [5.677755, 2.636953, 33.971436], [5.677755, 2.636953, 42.068937], [2.811255, 0.229547, 21.825185], [2.811255, 0.229547, 29.922686], [2.811255, 0.229547, 38.020187], [2.811255, 0.229547, 46.117688], [0.055245, 3.096047, 29.922686], [0.055245, 3.096047, 38.020187], [0.055245, 3.096047, 46.117688]]}, "structure_after_relaxing_A": {"symbols": ["O", "O", "O", "O", "O", "O", "O", "O", "O", "O", "O", "O", "O", "O", "O", "O", "O", "O", "O", "O", "O", "O", "O", "O", "O", "O", "O", "O", "O", "O", "O", "O", "O", "Ta", "Ta", "Ta", "Ta", "Ta", "Ta", "Ta", "Ta", "Ta", "Ta", "Ta", "K", "K", "K", "K", "K", "K", "K", "K", "K", "K", "K", "O", "O", "O", "O", "O", "O", "O", "O", "O", "O", "O", "O", "O", "O", "O", "O", "O", "O", "O", "O", "O", "O", "O", "O", "O", "O", "O", "O", "O", "O", "O", "O", "O", "O", "O", "O", "O", "O", "O", "Sc", "Sc", "Sc", "Sc", "Sc", "Sc", "Sc", "Sc", "Sc", "Sc", "Sc", "Sc", "Sc", "La", "La", "La", "La", "La", "La", "La", "La", "La", "La", "La", "La", "La"], "cell": [[5.733, 0.0, 0.0], [0.0, 5.733, 0.0], [0.0, 0.0, 48.142064]], "positions": [[1.33668, 1.441269, 47.712814], [1.433257, 1.433214, 7.93622], [1.417486, 1.412033, 15.853799], [4.299757, 1.433286, 7.936642], [4.311346, 1.412066, 15.890514], [1.430274, 4.413243, 47.708643], [1.433243, 4.299714, 7.93622], [1.440608, 4.278328, 15.853078], [4.299743, 4.299786, 7.936642], [4.280986, 4.275847, 15.891921], [0.126997, 5.735603, 1.940108], [0.000324, 5.732962, 9.920539], [0.057267, 5.700701, 17.852258], [2.740355, 2.875761, 2.046102], [2.866176, 2.866462, 9.920539], [2.78891, 2.834113, 17.852243], [1.411678, 1.415507, 4.008137], [1.433257, 1.433214, 11.904857], [1.451903, 1.378391, 19.986223], [4.294733, 1.44158, 3.933022], [4.299757, 1.433286, 11.904435], [4.296045, 1.41593, 19.73309], [1.411066, 4.32309, 4.010674], [1.433243, 4.299714, 11.904857], [1.482168, 4.333342, 19.981762], [4.293546, 4.300708, 3.935025], [4.299743, 4.299786, 11.904435], [4.274173, 4.312621, 19.749462], [5.70589, 0.002184, 5.953765], [5.732676, 3.8e-05, 13.888754], [2.864606, 2.867835, 5.966942], [2.866824, 2.866538, 13.888754], [3.089233, 2.746107, 21.73221], [-0.046515, 0.027609, 0.009308], [0.0, 0.0, 7.936431], [0.002899, 0.113128, 15.869941], [2.8665, 2.8665, 7.936431], [2.858509, 2.979548, 15.867459], [0.120027, 0.003614, 3.997527], [0.0, 0.0, 11.904646], [-0.03282, 0.118602, 19.848612], [2.977025, 2.8712, 3.939516], [2.8665, 2.8665, 11.904646], [2.886414, 3.005631, 19.840694], [2.909758, 5.737153, 2.000443], [2.866512, 5.732871, 9.920539], [2.852299, 5.8003, 17.823769], [5.753303, 2.873, 1.996625], [5.732988, 2.866371, 9.920539], [5.735018, 2.929075, 17.836925], [2.902424, 0.002419, 5.961853], [2.866488, 0.000129, 13.888754], [0.02666, 2.868821, 5.963183], [1.2e-05, 2.866629, 13.888754], [0.024984, 2.960395, 21.901625], [1.370794, 1.542817, 23.59233], [1.182107, 1.69116, 31.52336], [1.182496, 1.691025, 39.622695], [4.120974, 1.178124, 24.133621], [4.048607, 1.17534, 32.370762], [4.050685, 1.180504, 40.47438], [4.315579, 1.371272, 0.003226], [1.826232, 4.616527, 23.538948], [1.684393, 4.55766, 31.52336], [1.682184, 4.558071, 39.620426], [4.551625, 4.076702, 24.313289], [4.550893, 4.04184, 32.370762], [4.547403, 4.047005, 40.47745], [4.389413, 4.303633, -0.010355], [0.55282, 0.140803, 25.897759], [0.56364, 0.175148, 33.971436], [0.553543, 0.174052, 42.058284], [2.328918, 3.045151, 25.888944], [2.30286, 3.041648, 33.971436], [2.308042, 3.044412, 42.056825], [1.198107, 1.689244, 28.32087], [1.182107, 1.69116, 36.419513], [1.114887, 1.746798, 44.454876], [4.067468, 1.183271, 27.454163], [4.048607, 1.17534, 35.57211], [4.008972, 1.130837, 43.717184], [1.697589, 4.556413, 28.33297], [1.684393, 4.55766, 36.419513], [1.75068, 4.622866, 44.454226], [4.576361, 4.029248, 27.489272], [4.550893, 4.04184, 35.57211], [4.594524, 3.997826, 43.738149], [5.413135, 5.697257, 21.751145], [5.170811, 5.560483, 29.927543], [5.16936, 5.557852, 38.020187], [5.304461, 5.653531, 46.097281], [3.438757, 2.686824, 29.928167], [3.43014, 2.691352, 38.020187], [3.310761, 2.72547, 46.075859], [0.084022, -0.044194, 23.884172], [0.0, 0.0, 31.947061], [-0.004197, 0.001023, 40.03546], [2.86656, 2.873539, 23.891469], [2.8665, 2.8665, 31.947061], [2.868235, 2.867797, 40.037305], [2.874966, 2.909037, -0.002546], [0.008391, -0.003277, 27.903434], [0.0, 0.0, 35.995812], [0.026341, -0.012638, 44.066668], [2.88635, 2.874148, 27.904874], [2.8665, 2.8665, 35.995812], [2.835495, 2.8576, 44.078086], [2.940088, 5.526307, 25.84256], [2.921745, 5.503453, 33.971436], [2.915255, 5.498961, 42.067838], [5.702999, 2.63682, 25.864355], [5.677755, 2.636953, 33.971436], [5.679662, 2.631214, 42.071572], [2.860208, 0.242088, 22.007305], [2.813447, 0.2308, 29.922561], [2.811255, 0.229547, 38.020187], [2.860151, 0.168501, 46.111529], [0.063167, 3.096145, 29.913482], [0.055245, 3.096047, 38.020187], [-0.038865, 2.998192, 46.121838]]}}, "run_times": ["r²SCAN relaxation of a strained layer in the DFT code, 4 runs (20 atoms): 19 to 60 s each on 16 vCPUs (AMD EPYC, Intel Xeon).", "r²SCAN bands and permittivity of a strained layer in the DFT code, 2 runs (20 atoms): 61 to 168 s each on 16 vCPUs (AMD EPYC, Intel Xeon).", "r²SCAN, HSE06, dielectric-dependent hybrid and spin–orbit levels of a strained layer in the DFT code, 2 runs (20 atoms): 91 to 133 s each on 16 vCPUs (AMD EPYC).", "r²SCAN relaxation of the superlattice (120 atoms): 376 s on 16 vCPUs (Intel Xeon)."]}